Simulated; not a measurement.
{"material": "Bi(0001) on W₂C(111) (ζ-Fe₂N structure)", "family": "metal films on conducting carbides and nitrides", "design": {"metal": "Bi(0001)", "substrate": "W2C(111)"}, "interface": "Bi(0001) on W₂C(111) (ζ-Fe₂N structure)", "metal_structure": "α-arsenic", "model": "A clean film on a clean face, at 0 K. It is strained to a common cell with at least six of its atoms to a layer, and never to a smaller one or a multiple of that, even where the two lattices match, so it usually meets the face at many different sites. The work of adhesion is the work to part them, or twice the metal's surface energy if that is less. The contact angle follows from it by the Young–Dupré equation.", "method": "r²SCAN+rVV10 with PAW at 450 eV, in the DFT code. The learned potential PET-MAD searched for the face's reconstruction and the film's placing, and DFT relaxed the lowest that it found, with the ceramic's lower half held and the film's outer layers rigid. There is no dipole correction. Each material's crystal and surface energy, and an insulator's band edges, were calculated once beforehand, and aren't among this design's timed runs.", "check_against_measurements": {"summary": "The work of adhesion was compared with published wetting, mostly read at second hand (Samsonov 1980, Xiao 1996, Nicholas 1998, Frage 2002, and others). Nearly all is of liquid drops, whose works were divided by 0.78, the median ratio of the liquids' measured tensions to the calculated surface energies. Only six pairs on these crystals were scored, too few for a verdict. Changes between Ag, Cu, Co and Ni on TiN were 0.89 J/m² off, against 1.68 for predicting none. The one change of substrate was 2.7 J/m² off, against a single doubtful angle for Co on ZrN, so the least change is supported only for a change of metal. On TiN and TiC, Ag, Cu, Co and Sn came out 0.5 to 1.2 J/m² too high. Pairs that reacted in the laboratory or were disputed were left out, though some are allowed here, such as Co on TiC. The angle was not scored, and the height is unchecked. Those six are all on the rock salt structure. Two that were found later, Cu on Mo₂C and Ag on Ti₂SnC, were missed by 0.1 and 0.2 J/m². The second was calculated to wet fully, so its value is just twice silver's surface energy. The other structures are unchecked, as are films of Sb, Bi and compounds.", "properties": {"work of adhesion": {"bar": "missed, with an error in a change of 1.30 J/m² where at most 0.45 was allowed, on 4 independent changes where 8 were needed", "least_change_taken_as_resolved": "1.5 J/m²"}}}, "warnings": ["There is no spin–orbit coupling, which weakens the bonds of metallic bismuth, and lowers the conduction edge of a compound of lead or bismuth."], "caution": "Some of these results are doubtful; see the notes after them.", "work_of_adhesion_J_per_m2": 0.62, "work_to_part_J_per_m2": 1.94, "work_to_part_before_sides_relax_J_per_m2": 3.01, "work_to_part_by_PET_MAD_J_per_m2": 1.55, "given_back_as_sides_relax_J_per_m2": {"film": 0.8, "ceramic": 0.27}, "contact_angle_degrees": 0, "metal_surface_energy_J_per_m2": 0.31, "ceramic_surface_energy_mean_of_both_faces_J_per_m2": 3.06, "first_layer_above_highest_ceramic_atom_angstrom": 1.39, "first_layer_to_nearest_ceramic_atom": {"Bi–W": {"least_angstrom": 2.88, "mean_angstrom": 2.94, "film_atoms": 8, "film_atoms_near_the_least": 8, "near_means_within_angstrom": 0.35}, "Bi–C": {"least_angstrom": 2.97, "mean_angstrom": 3.29, "film_atoms": 8, "film_atoms_near_the_least": 4, "near_means_within_angstrom": 0.35}}, "in_the_top_angstrom_of_a_cell_of_the_bare_face": "3 W and 3 C", "area_angstrom2": 147.2, "film_principal_strains": [0.069, -0.0274], "angle_as_laid_between_film_shortest_in_plane_bond_and_face_shortest_repeat_degrees": 21.4, "k_mesh": [3, 2, 1], "crystals": ["W₂C is indexed in Pbcn, with a = 4.710 Å, b = 6.064 Å, c = 5.195 Å, as DFT relaxed it. It started from the Materials Project's entry mp-2034, which PET-MAD relaxed first.", "Bi is indexed in R-3m, with a = 4.521 Å, c = 12.034 Å, as DFT relaxed it. It started from the Crystallography Open Database's entry 9009658, which PET-MAD relaxed first."], "structure_relaxed_by_PET_MAD": {"cell_angstrom": [[-3.164, 6.997, 0.0], [-17.874, -6.997, 0.0], [0.0, 0.0, 30.641]], "elements": ["W", "W", "W", "W", "W", "W", "C", "C", "C", "C", "C", "C", "W", "W", "W", "W", "W", "W", "C", "C", "C", "C", "C", "C", "W", "W", "W", "W", "W", "W", "W", "W", "W", "W", "W", "W", "W", "W", "W", "W", "W", "W", "C", "C", "C", "C", "C", "C", "W", "W", "W", "W", "W", "W", "C", "C", "C", "C", "C", "C", "W", "W", "W", "W", "W", "W", "W", "W", "W", "W", "W", "W", "W", "W", "W", "W", "W", "W", "C", "C", "C", "C", "C", "C", "W", "W", "W", "W", "W", "W", "C", "C", "C", "C", "C", "C", "W", "W", "W", "W", "W", "W", "W", "W", "W", "W", "W", "W", "Bi", "Bi", "Bi", "Bi", "Bi", "Bi", "Bi", "Bi", "Bi", "Bi", "Bi", "Bi", "Bi", "Bi", "Bi", "Bi", "Bi", "Bi", "Bi", "Bi", "Bi", "Bi", "Bi", "Bi", "Bi", "Bi", "Bi", "Bi", "Bi", "Bi", "Bi", "Bi", "Bi", "Bi", "Bi", "Bi", "Bi", "Bi", "Bi", "Bi", "Bi", "Bi", "Bi", "Bi", "Bi", "Bi", "Bi", "Bi"], "positions_angstrom": [[-10.526, -0.291, 5.623], [-3.513, -0.291, 5.623], [-17.538, -0.291, 5.623], [-8.219, -2.286, 5.773], [-4.371, 4.711, 5.773], [-15.232, -2.286, 5.773], [-11.822, 1.266, 5.622], [-4.809, 1.266, 5.622], [-15.67, -5.731, 5.622], [-10.298, -2.426, 5.5], [-6.449, 4.571, 5.5], [-17.311, -2.426, 5.5], [-12.291, -2.539, 6.158], [-8.442, 4.457, 6.158], [-19.304, -2.539, 6.158], [-13.206, 2.601, 6.373], [-6.193, 2.601, 6.373], [-17.055, -4.396, 6.373], [-6.747, -0.995, 6.308], [-2.898, 6.001, 6.308], [-13.76, -0.995, 6.308], [-8.292, 2.38, 6.342], [-1.279, 2.38, 6.342], [-12.141, -4.617, 6.342], [-10.363, 2.369, 6.717], [-3.351, 2.369, 6.717], [-14.212, -4.628, 6.717], [-8.231, 0.372, 6.924], [-1.218, 0.372, 6.924], [-15.243, 0.372, 6.924], [-12.348, 0.063, 7.44], [-5.336, 0.063, 7.44], [-19.361, 0.063, 7.44], [-10.055, -1.857, 7.73], [-6.206, 5.139, 7.73], [-17.068, -1.857, 7.73], [-7.23, -2.066, 8.267], [-3.382, 4.931, 8.267], [-14.243, -2.066, 8.267], [-12.014, -3.974, 8.517], [-8.165, 3.022, 8.517], [-19.026, -3.974, 8.517], [-10.246, 2.855, 8.732], [-3.234, 2.855, 8.732], [-14.095, -4.141, 8.732], [-8.666, -0.592, 8.719], [-1.654, -0.592, 8.719], [-15.679, -0.592, 8.719], [-12.328, 2.727, 8.983], [-5.315, 2.727, 8.983], [-16.177, -4.27, 8.983], [-10.08, 0.824, 9.302], [-3.067, 0.824, 9.302], [-17.092, 0.824, 9.302], [-10.584, -2.795, 9.532], [-6.735, 4.201, 9.532], [-17.597, -2.795, 9.532], [-12.166, 0.703, 9.532], [-5.153, 0.703, 9.532], [-19.178, 0.703, 9.532], [-14.253, 0.56, 9.765], [-7.239, 0.565, 9.759], [-18.097, -6.438, 9.766], [-12.063, -1.361, 10.022], [-5.049, -1.36, 10.028], [-19.057, -1.357, 10.043], [-9.098, -1.677, 10.471], [-5.262, 5.322, 10.485], [-16.121, -1.683, 10.499], [-10.057, 3.489, 10.743], [-3.05, 3.493, 10.75], [-13.919, -3.498, 10.759], [-11.121, -3.844, 11.251], [-7.267, 3.161, 11.266], [-18.135, -3.839, 11.273], [-11.983, 1.273, 11.588], [-4.97, 1.293, 11.572], [-15.824, -5.703, 11.587], [-14.083, 1.087, 11.819], [-7.059, 1.077, 11.809], [-17.921, -5.921, 11.819], [-10.885, -3.116, 13.356], [-7.055, 3.848, 13.368], [-17.895, -3.133, 13.416], [-9.177, 0.926, 12.017], [-2.17, 0.916, 12.017], [-16.201, 0.943, 12.049], [-6.886, -1.022, 12.184], [-3.045, 5.97, 12.163], [-13.906, -1.004, 12.185], [-10.532, 2.392, 12.583], [-3.521, 2.395, 12.592], [-14.394, -4.57, 12.625], [-8.954, -1.084, 12.574], [-5.108, 5.888, 12.575], [-15.984, -1.085, 12.559], [-11.032, -1.27, 12.508], [-4.041, -1.269, 12.594], [-18.087, -1.264, 12.538], [-8.848, -3.144, 12.858], [-5.001, 3.83, 12.916], [-15.862, -3.134, 12.962], [-9.138, 3.652, 13.47], [-2.093, 3.63, 13.443], [-12.966, -3.302, 13.47], [-13.987, 1.887, 13.752], [-6.98, 1.84, 13.744], [-17.844, -5.16, 13.754], [-16.498, 0.556, 14.999], [-15.719, 6.591, 14.83], [-20.47, -0.962, 15.067], [-18.085, 4.674, 15.642], [-26.057, -3.939, 16.284], [-23.987, 0.347, 14.946], [-29.465, -4.103, 15.551], [-27.001, -0.751, 14.983], [-19.311, 1.935, 16.129], [-21.315, 5.639, 17.223], [-22.866, -1.509, 17.088], [-22.365, 2.852, 16.326], [-30.619, -1.856, 17.303], [-25.951, 2.76, 15.679], [-15.103, 3.014, 16.291], [-30.277, 0.469, 15.16], [-19.813, 3.568, 19.518], [-15.997, 0.944, 19.518], [-24.282, 1.819, 19.518], [-20.465, -0.805, 19.518], [-28.75, 0.07, 19.518], [-24.934, -2.554, 19.518], [-33.219, -1.679, 19.518], [-29.402, -4.303, 19.518], [-18.758, 1.236, 21.13], [-18.106, 5.609, 21.13], [-23.227, -0.513, 21.13], [-22.575, 3.86, 21.13], [-27.695, -2.262, 21.13], [-27.043, 2.111, 21.13], [-32.164, -4.012, 21.13], [-31.512, 0.362, 21.13], [-21.52, 1.528, 23.529], [-20.868, 5.9, 23.529], [-25.988, -0.222, 23.529], [-25.336, 4.151, 23.529], [-30.457, -1.971, 23.529], [-29.805, 2.402, 23.529], [-17.052, 3.277, 23.529], [-34.273, 0.653, 23.529], [-19.813, 3.568, 25.142], [-15.997, 0.944, 25.142], [-24.282, 1.819, 25.142], [-20.465, -0.805, 25.142], [-28.75, 0.07, 25.142], [-24.934, -2.554, 25.142], [-33.219, -1.679, 25.142], [-29.402, -4.303, 25.142]]}, "structure_relaxed_by_DFT": {"cell_angstrom": [[-3.164, 6.997, 0.0], [-17.874, -6.997, 0.0], [0.0, 0.0, 30.641]], "elements": ["W", "W", "W", "W", "W", "W", "C", "C", "C", "C", "C", "C", "W", "W", "W", "W", "W", "W", "C", "C", "C", "C", "C", "C", "W", "W", "W", "W", "W", "W", "W", "W", "W", "W", "W", "W", "W", "W", "W", "W", "W", "W", "C", "C", "C", "C", "C", "C", "W", "W", "W", "W", "W", "W", "C", "C", "C", "C", "C", "C", "W", "W", "W", "W", "W", "W", "W", "W", "W", "W", "W", "W", "W", "W", "W", "W", "W", "W", "C", "C", "C", "C", "C", "C", "W", "W", "W", "W", "W", "W", "C", "C", "C", "C", "C", "C", "W", "W", "W", "W", "W", "W", "W", "W", "W", "W", "W", "W", "Bi", "Bi", "Bi", "Bi", "Bi", "Bi", "Bi", "Bi", "Bi", "Bi", "Bi", "Bi", "Bi", "Bi", "Bi", "Bi", "Bi", "Bi", "Bi", "Bi", "Bi", "Bi", "Bi", "Bi", "Bi", "Bi", "Bi", "Bi", "Bi", "Bi", "Bi", "Bi", "Bi", "Bi", "Bi", "Bi", "Bi", "Bi", "Bi", "Bi", "Bi", "Bi", "Bi", "Bi", "Bi", "Bi", "Bi", "Bi"], "positions_angstrom": [[-10.526, -0.291, 5.623], [-3.513, -0.291, 5.623], [-17.538, -0.291, 5.623], [-8.219, -2.286, 5.773], [-4.371, 4.711, 5.773], [-15.232, -2.286, 5.773], [-11.822, 1.266, 5.622], [-4.809, 1.266, 5.622], [-15.67, -5.731, 5.622], [-10.298, -2.426, 5.5], [-6.449, 4.571, 5.5], [-17.311, -2.426, 5.5], [-12.291, -2.539, 6.158], [-8.442, 4.457, 6.158], [-19.304, -2.539, 6.158], [-13.206, 2.601, 6.373], [-6.193, 2.601, 6.373], [-17.055, -4.396, 6.373], [-6.747, -0.995, 6.308], [-2.898, 6.001, 6.308], [-13.76, -0.995, 6.308], [-8.292, 2.38, 6.342], [-1.279, 2.38, 6.342], [-12.141, -4.617, 6.342], [-10.363, 2.369, 6.717], [-3.351, 2.369, 6.717], [-14.212, -4.628, 6.717], [-8.231, 0.372, 6.924], [-1.218, 0.372, 6.924], [-15.243, 0.372, 6.924], [-12.348, 0.063, 7.44], [-5.336, 0.063, 7.44], [-19.361, 0.063, 7.44], [-10.055, -1.857, 7.73], [-6.206, 5.139, 7.73], [-17.068, -1.857, 7.73], [-7.23, -2.066, 8.267], [-3.382, 4.931, 8.267], [-14.243, -2.066, 8.267], [-12.014, -3.974, 8.517], [-8.165, 3.022, 8.517], [-19.026, -3.974, 8.517], [-10.246, 2.855, 8.732], [-3.234, 2.855, 8.732], [-14.095, -4.141, 8.732], [-8.666, -0.592, 8.719], [-1.654, -0.592, 8.719], [-15.679, -0.592, 8.719], [-12.328, 2.727, 8.983], [-5.315, 2.727, 8.983], [-16.177, -4.27, 8.983], [-10.08, 0.824, 9.302], [-3.067, 0.824, 9.302], [-17.092, 0.824, 9.302], [-10.584, -2.795, 9.532], [-6.735, 4.201, 9.532], [-17.597, -2.795, 9.532], [-12.166, 0.703, 9.532], [-5.153, 0.703, 9.532], [-19.178, 0.703, 9.532], [-14.257, 0.572, 9.764], [-7.248, 0.583, 9.766], [-18.105, -6.425, 9.774], [-12.037, -1.356, 10.044], [-5.024, -1.36, 10.055], [-19.04, -1.352, 10.063], [-9.065, -1.694, 10.457], [-5.24, 5.312, 10.476], [-16.091, -1.705, 10.483], [-10.058, 3.53, 10.728], [-3.039, 3.519, 10.736], [-13.908, -3.461, 10.743], [-11.108, -3.824, 11.257], [-7.23, 3.171, 11.272], [-18.12, -3.82, 11.272], [-12.008, 1.284, 11.581], [-4.99, 1.299, 11.564], [-15.845, -5.695, 11.588], [-14.1, 1.122, 11.817], [-7.077, 1.11, 11.81], [-17.939, -5.887, 11.823], [-10.909, -3.108, 13.347], [-7.096, 3.863, 13.35], [-17.902, -3.122, 13.411], [-9.203, 0.961, 11.994], [-2.18, 0.971, 12.033], [-16.214, 0.983, 12.047], [-6.899, -0.986, 12.194], [-3.07, 6.0, 12.176], [-13.911, -0.97, 12.185], [-10.56, 2.428, 12.57], [-3.547, 2.43, 12.599], [-14.42, -4.546, 12.639], [-8.993, -1.045, 12.523], [-5.143, 5.913, 12.531], [-16.013, -1.038, 12.514], [-11.087, -1.246, 12.51], [-4.085, -1.259, 12.557], [-18.112, -1.254, 12.523], [-8.858, -3.108, 12.846], [-5.012, 3.85, 12.903], [-15.868, -3.092, 12.921], [-9.204, 3.684, 13.486], [-2.104, 3.64, 13.442], [-13.0, -3.286, 13.468], [-13.974, 1.904, 13.736], [-7.033, 1.875, 13.743], [-17.79, -5.128, 13.74], [-16.408, 0.664, 14.969], [-15.789, 6.562, 14.881], [-20.501, -0.927, 15.024], [-18.257, 4.736, 15.641], [-26.087, -3.956, 16.275], [-24.111, 0.353, 14.892], [-29.478, -4.11, 15.522], [-27.128, -0.706, 15.0], [-19.318, 1.876, 16.119], [-21.247, 5.617, 17.109], [-22.911, -1.431, 16.98], [-22.382, 2.835, 16.299], [-30.589, -1.791, 17.19], [-26.015, 2.799, 15.697], [-15.124, 3.149, 16.279], [-30.344, 0.476, 15.1], [-19.827, 3.609, 19.31], [-16.01, 0.986, 19.31], [-24.295, 1.86, 19.31], [-20.479, -0.764, 19.31], [-28.764, 0.111, 19.31], [-24.948, -2.513, 19.31], [-33.232, -1.638, 19.31], [-29.416, -4.262, 19.31], [-18.772, 1.277, 20.923], [-18.12, 5.65, 20.923], [-23.24, -0.472, 20.923], [-22.588, 3.901, 20.923], [-27.709, -2.221, 20.923], [-27.057, 2.152, 20.923], [-32.178, -3.97, 20.923], [-31.525, 0.403, 20.923], [-21.534, 1.569, 23.321], [-20.881, 5.942, 23.321], [-26.002, -0.18, 23.321], [-25.35, 4.192, 23.321], [-30.471, -1.93, 23.321], [-29.818, 2.443, 23.321], [-17.065, 3.318, 23.321], [-34.287, 0.694, 23.321], [-19.827, 3.609, 24.934], [-16.01, 0.986, 24.934], [-24.295, 1.86, 24.934], [-20.479, -0.764, 24.934], [-28.764, 0.111, 24.934], [-24.948, -2.513, 24.934], [-33.232, -1.638, 24.934], [-29.416, -4.262, 24.934]]}, "work_of_adhesion_is_capped": "The calculated work to part is larger than the metal's own work of cohesion, so the work of adhesion is the latter. The work to part is the interface's, and a margin of under about 0.1 J/m² doesn't settle which would break first.", "notes_on_the_results": {"warnings": ["The first layer's atoms have moved sideways against one another by 1.2 Å in rms, so that layer has turned or rearranged under the rest of the film, and the results are for that structure. In PET-MAD this placing takes 1.55 J/m² to part, against a median of 1.49 for all 16.", "Relaxed from where they part, the two sides would give 2.14 J/m². The work to part is less, since a side lies lower when it's relaxed as it was first made.", "In every placing that PET-MAD tried, some atom left its layer, so this interface is not abrupt."]}, "run_times": ["search of a film's placings with PET-MAD (156 atoms): 339 s on 16 vCPUs (AMD EPYC).", "r²SCAN+rVV10 relaxation of a slab, 6 runs (48 to 156 atoms): 66 to 1,052 s each on 16 vCPUs (AMD EPYC)."]}